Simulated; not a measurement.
{"formula": "KEuIrH6", "space_group": "F-43m", "property": "effective masses", "method": {"name": "r²SCAN without spin–orbit coupling or phonons, as the bare bands' conductivity masses, averaged over each edge's carriers at 300 K", "program": "The DFT code and BoltzTraP2 26.3.1", "known_error": "We have no test on magnets or on bands as narrow as its holes', whose masses depend strongly on the functional, and whose real carriers often hop as small polarons."}, "notes": ["The distance to the next band is the least at one k-point, among the states within 0.1 eV of the edge.", "A density-of-states mass is that of one band with both spins which would hold as many carriers.", "The moments are held in their order, which a real crystal may have lost at 300 K. Another order, even of nearly the same energy, can halve or double a heavy mass.", "Values are capped at 50 mₑ. A heavier mass is only rough, and the interpolation's noise can make it far too light.", "r²SCAN puts europium's filled 4f states too high, so the holes here may be theirs where a real crystal's aren't.", "The remaining notes are on the crystal's structure and ground state.", "r²SCAN can make the volume of a compound of divalent Eu 5% too small.", "r²SCAN puts europium's filled 4f states too high, so the real gap may be much wider than r²SCAN's.", "The ground state's two gaps alone don't show whether spin–orbit coupling has inverted the bands.", "With spin–orbit coupling a gap in r²SCAN is usually too narrow, unless the bands are inverted, so it needn't be nearer the real one than the gap without.", "r²SCAN can choose the wrong magnetic order, or give one to a crystal that really has none."], "caution": "Some of these results are doubtful; see the notes after them.", "structure": {"cell": {"a": 7.679}, "sites": [["K", "4a", 0, 0, 0], ["Eu", "4b", 0.5, 0.5, 0.5], ["Ir", "4c", 0.25, 0.25, 0.25], ["H", "24g", 0.0317, 0.25, 0.25]], "relaxed_in": "r²SCAN", "starting_structure": "a calculated one, made by putting other elements into a structure from the Materials Project or the Crystallography Open Database and relaxing it with the learned potential PET-OMat"}, "values": {"electron_mass_mₑ": 0.68, "electron_density_of_states_mass_mₑ": 0.89, "effective_density_of_conduction_states_at_300_K_per_cm3": 2.1e+19, "conduction_bottom_at": "X", "distance_to_the_next_conduction_band_of_its_spin_eV": 1.65, "distance_to_the_conduction_bottom_of_the_other_spin_eV": 0.16, "hole_mass_mₑ": "over 50", "hole_density_of_states_mass_mₑ": "over 50", "valence_top_at": "W", "distance_to_the_next_valence_band_of_its_spin_eV": 0.0, "distance_to_the_valence_top_of_the_other_spin_eV": "over 3"}, "ground_state": {"method": "r²SCAN", "program": "dft", "energy_above_hull_meV_per_atom": 0, "magnetic_order": "ferromagnetic"}, "notes_on_the_results": {"notes": ["Spin–orbit coupling, which is left out, takes much of r²SCAN's gap, so the real masses may be far from these, and even several times lighter.", "The valence band comes within 0.02 eV of its top at X too.", "Holes, whose edge lies at W: 210 mₑ in all directions. Their band comes within 0.02 eV of that edge at X, where the gap counts as direct. Their density-of-states mass, that of one band with both spins which would hold as many carriers as all their valleys do, is 85 mₑ. At the edge's own wavevector, the next band of its spin lies 0.01 eV lower. Among the states within 0.1 eV of the edge, that vertical distance falls to zero. The other spin's edge lies about 3.05 eV lower.", "The gap of these bands, 0.40 eV, is well under HSE06's, 2.39, so their edges may be other states than the real ones, or have other shapes."]}, "run_times": {"this_property": ["r²SCAN single point with band energies, 4 runs (9 atoms, 8×8×8 k-mesh, spin-polarised): from 27 s (bands at 1 k-point) to 45 s (bands at 67 k-points) on 4 vCPUs (Intel Xeon), summing to 2.4 min.", "r²SCAN single point with band energies, 2 runs (9 atoms, 8×8×8 k-mesh, bands at 320 k-points, spin-polarised): 17 to 19 s each on 16 vCPUs (Intel Xeon).", "BoltzTraP2, band interpolation and Boltzmann transport (9 atoms, 9 bands, 136 irreducible k-points): 12 s on 4 vCPUs (AMD EPYC).", "Together these used 20 vCPU-minutes."]}}